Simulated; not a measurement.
{"formula": "NiSO3·6H2O", "space_group": "R3", "property": "effective masses", "method": {"name": "r²SCAN+U+rVV10 without spin–orbit coupling or phonons, as the bare bands' conductivity masses, averaged over each edge's carriers at 300 K", "program": "The DFT code and BoltzTraP2 26.3.1"}, "notes": ["A carrier's mass is the harmonic mean over directions.", "The distance to the next band is the least at one k-point, among the states within 0.1 eV of the edge.", "A density-of-states mass is that of one band with both spins which would hold as many carriers.", "The moments are held in their order, which a real crystal may have lost at 300 K. Another order, even of nearly the same energy, can halve or double a heavy mass.", "Values are capped at 50 mₑ. A heavier mass is only rough, and the interpolation's noise can make it far too light.", "These masses can depend strongly on the U, and with the same U two codes differed by a quarter in one of our tests. Real carriers in such a crystal may hop as small polarons, which are left out.", "Coordinates of k are in the reciprocal axes of the conventional cell.", "The remaining notes are on the crystal's structure and ground state.", "In our tests on oxides of divalent Mn or Ni, the gap in r²SCAN with a U was mostly too narrow, by up to 1.8 eV.", "r²SCAN+U+rVV10 can choose the wrong magnetic order, or give one to a crystal that really has none."], "caution": "Some of these results are doubtful; see the notes after them.", "values": {"electron_mass_mₑ": "over 50", "electron_masses_by_direction_mₑ": {"in the ab plane": "over 50", "along c": "over 50"}, "electron_density_of_states_mass_mₑ": 37, "effective_density_of_conduction_states_at_300_K_per_cm3": 5.7e+21, "conduction_bottom_at": "zone-boundary point k = (0.5, 0, 0.5)", "distance_to_the_next_conduction_band_of_its_spin_eV": 0.0, "distance_to_the_conduction_bottom_of_the_other_spin_eV": 0.91, "hole_mass_mₑ": 19, "hole_masses_by_direction_mₑ": {"in the ab plane": 17, "along c": 25}, "hole_density_of_states_mass_mₑ": 12, "effective_density_of_valence_states_at_300_K_per_cm3": 1.1e+21, "valence_top_at": "zone-boundary point k = (0, 1, 0.5)", "distance_to_the_next_valence_band_of_its_spin_eV": 0.62, "distance_to_the_valence_top_of_the_other_spin_eV": 0.01}, "structure": {"cell": {"a": 8.67, "c": 9.063}, "sites": [["Ni", "3a", 0, 0, 0.0043], ["H", "9b", 0.0152, 0.5972, 0.7837], ["H", "9b", 0.0262, 0.8435, 0.2471], ["H", "9b", 0.0399, 0.4832, 0.5073], ["H", "9b", 0.134, 0.3665, 0.5042], ["S", "3a", 0, 0, 0.4996], ["O", "9b", 0.0008, 0.2023, 0.8882], ["O", "9b", 0.0525, 0.8715, 0.4276], ["O", "9b", 0.1431, 0.6701, 0.8088]], "relaxed_in": "r²SCAN+U+rVV10 (U = 2.4 eV on Ni)", "starting_structure": "a calculated one from the Open Quantum Materials Database"}, "ground_state": {"method": "r²SCAN+U+rVV10", "program": "dft", "energy_above_hull_meV_per_atom": 28, "magnetic_order": "ferromagnetic", "kind_of_order_is_decided_in_this_method": false}, "notes_on_the_results": {"notes": ["Electrons, whose edge lies at the zone-boundary point k = (0.5, 0, 0.5): 240 mₑ in the ab plane and 190 along c, with a harmonic mean of 220. Their density-of-states mass, that of one band with both spins which would hold as many carriers as all their valleys do, is 37.0 mₑ. At the edge's own wavevector, the next band of its spin lies 0.03 eV higher. Among the states within 0.1 eV of the edge, that vertical distance falls to zero. The other spin's edge lies about 0.91 eV higher.", "The remaining notes are on the crystal's structure and ground state.", "The magnetic order is undecided, since the lowest states are too close to rank with confidence."], "on_the_method": {"known_error": "We have no test on magnets or on crystals of molecules or on bands as narrow as its electrons' and holes', whose masses depend strongly on the functional and the U, and whose real carriers often hop as small polarons."}}, "run_times": {"this_property": ["r²SCAN+U+rVV10 single point with band energies, 5 runs (23 atoms, 256 k-points, spin-polarised): from 14 s (bands at 1 k-point) to 61 s (bands at 320 k-points) on 16 vCPUs (AMD EPYC), summing to 2.8 min.", "BoltzTraP2, band interpolation and Boltzmann transport (23 atoms, 4 bands, 53 irreducible k-points): 3 s on 4 vCPUs (AMD EPYC).", "Together these used 46 vCPU-minutes."]}}